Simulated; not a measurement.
{"material": "amorphous SiO₂/largely crystalline HfO₂ with an oxide layer of 50% Ga and 50% Sr", "family": "dipole layers between amorphous silica and largely crystalline hafnia", "design": {"dopant": "Sr", "codopant": "Ga", "share": 50}, "added_cations_1e14_per_cm2": {"Ga": 3.63, "Sr": 3.63}, "method": "Learned potentials made this structure. NEP89 quenched the two films, and PET-MAD relaxed them, and then, with every mass set to 25 u, melted the middle of the stack at 5000 K, held it at 3200 K for 4.5 ps, cooled it to 1400 K in 9 ps and then to 100 K, and relaxed it. r²SCAN at 500 eV (PAW, Γ point, dipole correction) then relaxed it for up to 12 steps, towards 0.12 eV/Å. Atoms tagged 0 stayed where the potentials put them, and those tagged 2 moved as one body. The undoped stacks' and crystalline oxides' values were calculated beforehand in the DFT code, with the same PAW files. A threshold shift is the vacuum step of a blank, which is the same stack with a layer of HfO₂, less this stack's.", "check_against_measurements": "This method missed its check: for six elements, differences between mean shifts were 0.32 V off, where 0.25 was allowed and predicting no change gives 0.44. That supports a large change's direction, and not its size. The other quantities are unchecked. No measured shift was compared for Ga. Measured with Sr alone, in other stacks: the most negative of five caps of unknown dose (Kirsch et al., Applied Physics Letters, 2008), whose shifts were 0.25 to 0.6 V in size (Sivasubramani et al., VLSI Symposium 2007).", "limits": "There is no silicon channel, gate metal or fixed charge, and the layer was put at the interface by hand. The potentials have no explicit long-range electrostatics. PET-MAD's energies favour large dipoles more than r²SCAN's do, so it probably exaggerates differences between layers. The slab's free faces can set its gap. The melt's height is fixed by an assumed volume for each oxide, which the added thickness mostly repeats.", "note": "This is one small glass. Its step scatters from glass to glass by 0.6 to 1.2 V, depending on the layer, so only the mean of many is a prediction. A state's shares are as the DFT code divides it among the atoms, and another division would give other shares.", "zero_of_the_shifts": "The blank only adds HfO₂ to HfO₂, which should shift nothing, yet its vacuum step lies 0.26 ± 0.05 V from that of the stack with no layer, for an unknown cause. So the zero of these shifts is unsure by about that much, and those from the blank were mostly more negative than the measured ones.", "threshold_shift_of_all_cells_V": {"mean": -0.615, "standard_error": 0.08, "cells": 128, "mean_from_the_stack_with_no_layer": -0.35}, "r2SCAN": {"vacuum_step_hafnia_less_silica_eV": 0.305, "slab_gap_eV": 3.208, "highest_filled_state_shares": {"O": 0.95, "Si": 0.0, "Hf": 0.04, "Ga": 0.0, "Sr": 0.0}, "lowest_empty_state_shares": {"O": 0.62, "Si": 0.1, "Hf": 0.01, "Ga": 0.17, "Sr": 0.09}, "threshold_shift_V": -1.949, "largest_force_left_eV_per_angstrom": 0.102, "dopants": {"Ga": {"effective_coordination_number": 3.93, "oxygen_bond_angstrom": 1.845, "share_of_its_oxygens_on_Si": 0.62, "share_of_its_oxygens_on_Hf": 0.31}, "Sr": {"effective_coordination_number": 4.75, "oxygen_bond_angstrom": 2.505, "share_of_its_oxygens_on_Si": 0.57, "share_of_its_oxygens_on_Hf": 0.33}}, "Si_O_Si_bridges": 42, "oxygens_on_one_Si": 12, "O_O_bonds": 0}, "structure_from_the_learned_potentials": {"cell_angstrom": [10.5, 10.5, 29.0], "elements": "O Si Si O O Si Si O O Si O O Si O O O O O Si O O O O O O O O O Si O O Si O O O Si Si O O O Si O O O Si O O Si O O Si Si Si O Si O O O O Si O O Si Si Si O Si Si O O O O O O Hf O Hf Hf O O O O Hf Hf O Hf O O O O O O Hf Hf O O Hf Hf O O Hf O O Hf Hf O O O O Hf Hf O O Hf O O Hf O O O O O Hf O O Hf O Hf O Hf O O O O Hf O O O Hf O O O O Hf Ga Sr Ga O O Sr Sr O O Ga O Ga O O Sr O O O", "tags": "011101000001011010001111010101010000000011110111101000111001010111011001112211222121221112221211221122122221111211211122121212111222221211221121111111111111111111", "positions_angstrom": [[0.079, 10.281, 7.766], [4.386, 2.074, 15.914], [5.716, 6.13, 10.018], [0.974, 3.523, 9.908], [1.404, 2.57, 7.563], [6.71, 3.457, 9.154], [5.028, 10.358, 7.131], [2.867, 2.865, 5.452], [10.083, 4.404, 7.786], [9.795, 4.608, 6.175], [2.537, 8.238, 8.535], [5.877, 2.557, 12.308], [1.362, 2.436, 5.941], [8.169, 7.439, 11.464], [4.494, 0.71, 11.038], [9.0, 10.304, 5.607], [5.74, 6.022, 11.599], [5.268, 10.115, 8.71], [1.043, 3.939, 8.362], [8.203, 4.44, 5.824], [8.609, 9.156, 9.369], [4.823, 8.548, 13.449], [0.763, 2.028, 11.996], [0.795, 8.852, 10.338], [4.459, 1.349, 6.827], [3.231, 2.958, 11.414], [0.972, 0.906, 5.551], [4.206, 8.642, 10.858], [0.024, 10.211, 6.129], [1.599, 5.585, 14.392], [4.045, 9.175, 6.598], [4.726, 2.318, 11.174], [6.815, 3.069, 7.607], [0.403, 8.743, 5.608], [2.076, 5.134, 7.968], [9.358, 0.05, 8.819], [3.682, 5.298, 8.19], [0.218, 3.483, 5.414], [10.279, 6.094, 5.725], [7.656, 1.917, 5.488], [3.668, 8.243, 12.355], [2.327, 9.172, 12.573], [6.396, 7.55, 9.512], [1.276, 4.656, 12.123], [0.621, 7.326, 6.348], [4.206, 5.597, 9.681], [3.214, 0.943, 15.964], [5.102, 9.894, 10.316], [6.605, 9.666, 10.993], [2.228, 7.192, 6.137], [0.857, 8.802, 11.953], [4.264, 2.882, 6.299], [7.805, 0.562, 6.353], [8.265, 0.832, 7.898], [10.019, 0.982, 11.757], [5.336, 2.855, 9.773], [6.751, 5.09, 9.271], [6.435, 10.212, 6.348], [4.238, 3.925, 7.556], [1.64, 6.08, 12.837], [4.31, 6.599, 7.436], [1.081, 6.346, 10.103], [3.308, 7.849, 7.146], [1.636, 3.262, 11.387], [1.18, 7.661, 9.246], [9.837, 0.838, 10.144], [7.058, 3.302, 6.036], [7.513, 8.436, 10.34], [3.104, 6.707, 12.482], [5.545, 3.432, 5.419], [0.199, 7.421, 7.932], [8.65, 1.485, 12.491], [1.985, 6.986, 19.376], [9.132, 9.036, 17.39], [4.255, 3.918, 22.06], [0.373, 3.92, 23.534], [8.818, 9.33, 19.29], [7.898, 7.427, 16.866], [5.671, 5.672, 21.577], [3.141, 5.667, 21.772], [2.815, 0.416, 23.582], [7.068, 0.202, 19.369], [6.919, 2.167, 23.16], [5.645, 5.518, 19.302], [8.392, 5.668, 21.772], [6.92, 9.166, 23.16], [9.8, 0.476, 19.932], [4.445, 0.449, 19.731], [1.553, 4.123, 19.555], [8.064, 7.416, 23.584], [5.624, 3.92, 23.532], [5.668, 2.17, 21.575], [3.0, 3.722, 18.347], [1.67, 9.165, 23.162], [6.585, 6.126, 14.277], [9.625, 7.535, 19.968], [1.67, 5.666, 23.163], [4.256, 7.418, 22.061], [3.944, 6.771, 15.73], [4.504, 2.209, 17.629], [1.67, 2.167, 23.16], [0.374, 0.42, 23.534], [7.039, 2.598, 17.544], [9.507, 3.918, 22.06], [9.506, 7.419, 22.06], [0.373, 7.422, 23.536], [0.419, 2.171, 21.577], [4.461, 9.08, 17.799], [9.614, 3.975, 19.935], [0.046, 5.503, 16.042], [8.481, 3.928, 18.072], [3.142, 9.166, 21.772], [1.838, 4.356, 16.748], [0.403, 5.902, 19.555], [8.065, 0.416, 23.583], [9.389, 7.066, 15.53], [3.231, 0.292, 17.91], [6.98, 3.943, 19.626], [2.814, 7.414, 23.585], [3.141, 2.169, 21.771], [7.186, 8.1, 18.804], [8.391, 9.168, 21.772], [6.065, 2.13, 19.215], [2.816, 3.917, 23.586], [4.016, 5.516, 18.034], [9.505, 0.418, 22.059], [9.015, 4.238, 15.989], [5.615, 9.187, 19.449], [1.919, 9.376, 17.712], [4.255, 0.418, 22.059], [5.623, 0.422, 23.533], [0.421, 5.672, 21.578], [8.392, 2.169, 21.77], [5.623, 7.421, 23.536], [2.972, 7.5, 17.793], [0.42, 9.171, 21.576], [6.939, 5.702, 17.614], [9.768, 2.427, 17.862], [6.92, 5.666, 23.162], [5.67, 9.171, 21.577], [4.748, 7.348, 19.892], [2.079, 1.779, 18.641], [8.066, 3.916, 23.585], [0.298, 2.254, 19.457], [3.058, 5.158, 15.591], [6.793, 3.865, 15.234], [7.657, 2.935, 11.882], [8.244, 4.576, 12.45], [4.492, 3.778, 19.834], [0.456, 9.02, 15.876], [6.539, 10.391, 13.857], [7.966, 3.007, 10.063], [4.149, 3.637, 15.418], [7.24, 6.126, 12.598], [0.541, 7.319, 12.636], [5.396, 7.399, 14.851], [9.752, 5.722, 17.909], [5.701, 1.582, 15.163], [9.449, 5.386, 10.35], [10.363, 10.013, 12.456], [6.658, 8.456, 15.696], [1.448, 6.999, 16.638]]}, "structure_after_r2SCAN": {"cell_angstrom": [10.5, 10.5, 29.0], "elements": "O Si Si O O Si Si O O Si O O Si O O O O O Si O O O O O O O O O Si O O Si O O O Si Si O O O Si O O O Si O O Si O O Si Si Si O Si O O O O Si O O Si Si Si O Si Si O O O O O O Hf O Hf Hf O O O O Hf Hf O Hf O O O O O O Hf Hf O O Hf Hf O O Hf O O Hf Hf O O O O Hf Hf O O Hf O O Hf O O O O O Hf O O Hf O Hf O Hf O O O O Hf O O O Hf O O O O Hf Ga Sr Ga O O Sr Sr O O Ga O Ga O O Sr O O O", "tags": "011101000001011010001111010101010000000011110111101000111001010111011001112211222121221112221211221122122221111211211122121212111222221211221121111111111111111111", "positions_angstrom": [[0.079, 10.281, 7.766], [4.487, 2.899, 15.946], [5.709, 6.167, 9.982], [0.989, 3.611, 9.927], [1.404, 2.57, 7.563], [6.717, 3.534, 9.136], [5.028, 10.358, 7.131], [2.867, 2.865, 5.452], [10.083, 4.404, 7.786], [9.795, 4.608, 6.175], [2.537, 8.238, 8.535], [5.868, 2.582, 12.292], [1.362, 2.436, 5.941], [8.192, 7.502, 11.38], [4.492, 0.783, 11.003], [9.0, 10.304, 5.607], [5.794, 5.989, 11.552], [5.268, 10.115, 8.71], [1.043, 3.939, 8.362], [8.203, 4.44, 5.824], [8.617, 9.161, 9.319], [4.845, 8.886, 13.357], [0.736, 2.153, 11.985], [0.783, 8.939, 10.278], [4.459, 1.349, 6.827], [3.235, 3.02, 11.403], [0.972, 0.906, 5.551], [4.199, 8.726, 10.811], [0.024, 10.211, 6.129], [1.637, 6.021, 14.379], [4.045, 9.175, 6.598], [4.723, 2.385, 11.15], [6.815, 3.069, 7.607], [0.403, 8.743, 5.608], [2.076, 5.134, 7.968], [9.358, 0.05, 8.819], [3.682, 5.298, 8.19], [0.218, 3.483, 5.414], [10.279, 6.094, 5.725], [7.656, 1.917, 5.488], [3.675, 8.442, 12.335], [2.309, 9.344, 12.507], [6.365, 7.603, 9.495], [1.364, 4.767, 12.189], [0.621, 7.326, 6.348], [4.192, 5.618, 9.678], [3.278, 1.814, 15.992], [5.118, 9.961, 10.312], [6.631, 9.741, 10.935], [2.228, 7.192, 6.137], [0.846, 8.938, 11.901], [4.264, 2.882, 6.299], [7.805, 0.562, 6.353], [8.265, 0.832, 7.898], [9.992, 1.106, 11.722], [5.351, 2.927, 9.764], [6.712, 5.164, 9.145], [6.435, 10.212, 6.348], [4.238, 3.925, 7.556], [1.679, 6.272, 12.782], [4.31, 6.599, 7.436], [1.091, 6.396, 10.111], [3.308, 7.849, 7.146], [1.654, 3.374, 11.416], [1.173, 7.703, 9.246], [9.806, 0.911, 10.111], [7.058, 3.302, 6.036], [7.496, 8.493, 10.291], [3.147, 6.895, 12.433], [5.545, 3.432, 5.419], [0.199, 7.421, 7.932], [8.645, 1.633, 12.465], [2.083, 7.905, 19.199], [9.262, 10.011, 17.409], [4.386, 4.958, 22.075], [0.504, 4.96, 23.549], [8.932, 10.355, 19.31], [8.1, 8.337, 16.942], [5.801, 6.712, 21.592], [3.272, 6.707, 21.787], [2.946, 1.456, 23.597], [7.17, 1.219, 19.396], [7.05, 3.207, 23.175], [5.756, 6.522, 19.356], [8.523, 6.708, 21.787], [7.05, 10.206, 23.175], [9.914, 1.505, 19.926], [4.547, 1.443, 19.74], [1.664, 5.116, 19.601], [8.195, 8.456, 23.599], [5.755, 4.96, 23.547], [5.799, 3.21, 21.59], [3.119, 4.695, 18.428], [1.801, 10.205, 23.177], [6.696, 6.598, 14.228], [9.747, 8.556, 19.971], [1.8, 6.706, 23.178], [4.387, 8.458, 22.076], [4.063, 7.454, 15.669], [4.596, 3.146, 17.631], [1.8, 3.207, 23.175], [0.505, 1.46, 23.548], [7.157, 3.598, 17.588], [9.638, 4.958, 22.075], [9.637, 8.459, 22.075], [0.504, 8.462, 23.551], [0.55, 3.211, 21.592], [4.559, 10.036, 17.791], [9.722, 5.038, 19.942], [0.175, 6.476, 16.019], [8.569, 4.975, 18.131], [3.273, 10.206, 21.787], [1.976, 5.321, 16.844], [0.49, 6.902, 19.568], [8.196, 1.456, 23.598], [9.524, 8.04, 15.504], [3.288, 1.226, 17.961], [7.091, 4.922, 19.679], [2.945, 8.454, 23.6], [3.272, 3.209, 21.786], [7.303, 9.133, 18.802], [8.522, 10.208, 21.787], [6.167, 3.112, 19.26], [2.946, 4.957, 23.601], [4.176, 6.488, 18.072], [9.636, 1.458, 22.074], [9.12, 5.255, 16.016], [5.712, 10.18, 19.455], [2.016, 10.298, 17.684], [4.386, 1.458, 22.074], [5.754, 1.462, 23.548], [0.551, 6.712, 21.593], [8.522, 3.209, 21.785], [5.754, 8.461, 23.55], [3.102, 8.42, 17.651], [0.551, 10.211, 21.591], [7.099, 6.699, 17.726], [9.884, 3.497, 17.878], [7.051, 6.706, 23.177], [5.801, 10.211, 21.592], [4.872, 8.362, 19.921], [2.172, 2.757, 18.673], [8.196, 4.956, 23.6], [0.404, 3.283, 19.474], [3.169, 5.863, 15.547], [7.084, 4.397, 15.242], [7.624, 3.079, 11.899], [8.196, 4.7, 12.528], [4.614, 4.772, 19.87], [0.551, 10.011, 15.844], [6.316, 10.934, 13.959], [7.973, 3.17, 10.081], [4.279, 4.398, 15.308], [7.252, 6.319, 12.564], [0.532, 7.442, 12.511], [5.586, 7.9, 14.832], [9.863, 6.797, 17.883], [5.799, 2.279, 15.266], [9.458, 5.457, 10.386], [10.355, 10.147, 12.397], [6.748, 9.082, 15.635], [1.624, 7.987, 16.397]]}, "run_times": ["melt and quench of 2 cells with the learned potential PET-MAD, 64 runs (162 atoms): 2,303 to 5,479 s each on 4 vCPUs (AMD EPYC, Intel Xeon).", "r²SCAN relaxation, 128 runs (162 atoms): 106 to 926 s each on 16 vCPUs (AMD EPYC, Intel Xeon).", "HSE06 single point, 4 runs (162 atoms): 407 to 569 s each on 16 vCPUs (AMD EPYC)."]}